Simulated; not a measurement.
{"formula": "SrCo2Ge2", "space_group": "I4/mmm", "property": "electric field gradients and quadrupole couplings", "method": {"name": "r²SCAN", "program": "dft", "known_error": "In our tests on 74 crystals, none a known magnet or with a U, 83 quadrupole couplings lay typically 10% from the measured ones, but small ones can be far off, and in four salts with nearly degenerate d orbitals Fe's Mössbauer splittings were mostly 1.6 to 3 times too large."}, "notes": ["The gradients are for atoms at rest. Vzz is the tensor's principal value of largest size. A coupling is the size of eQVzz/h, for the isotope's tabulated quadrupole moment Q (Stone, IAEA, INDC(NDS)-0833, 2021).", "The gradients are those of the magnetic state, whose order, uneven filling of the orbitals or slight distortion can give a site a gradient or an asymmetry that the structure's symmetry forbids. Where it makes a site's atoms differ, the largest is given. An NQR line leaves out the hyperfine field of that order, which would split it.", "The remaining notes are on the crystal's structure and ground state.", "r²SCAN can give a metal moments that are too large, or that the real one lacks, and can choose the wrong order."], "caution": "Some of these results are doubtful; see the notes after them.", "structure": {"cell": {"a": 4.094, "c": 10.689}, "sites": [["Sr", "2a", 0, 0, 0], ["Co", "4d", 0, 0.5, 0.25], ["Ge", "4e", 0, 0, 0.3599]], "relaxed_in": "r²SCAN", "starting_structure": "a calculated one from the Materials Project"}, "values": {"sites": {"Sr": {"Vzz_1e21_V_per_m2": -3.49, "asymmetry": 0.2, "isotope": "87Sr", "quadrupole_coupling_size_MHz": 25.8, "highest_NQR_line_MHz": 4.28}, "Co": {"Vzz_1e21_V_per_m2": 2.15, "asymmetry": 0.2, "Vzz_axis": "at right angles to c", "isotope": "59Co", "quadrupole_coupling_size_MHz": 21.8, "highest_NQR_line_MHz": 4.66}, "Ge": {"Vzz_1e21_V_per_m2": 10.9, "asymmetry": 0.09, "isotope": "73Ge", "quadrupole_coupling_size_MHz": 51.9, "highest_NQR_line_MHz": 8.64}}}, "ground_state": {"method": "r²SCAN", "program": "dft", "energy_above_hull_meV_per_atom": 0, "magnetic_order": "antiferromagnetic"}, "notes_on_the_results": {"notes": ["By Löwdin's projections, Co's d orbitals hold 7.86 electrons, and dxy + dx²−y² − (dxz + dyz)/2 − dz² is +0.12, with z along the axis of Vzz. These counts move charge from anions to cations, so they compare only between sites with like neighbours, and to about 0.03 electron. A positive imbalance makes Vzz more positive, but uneven p orbitals, which aren't counted, often outweigh it.", "At Sr and Ge, a coarser mesh of k-points may change the gradient by up to a quarter, or by 0.04 × 10²¹ V/m² where it is small.", "The remaining notes are on the crystal's structure and ground state.", "In its magnetic order, a distortion strains the crystal by up to 0.3%, which is averaged out in the structure that is given."]}, "run_times": {"this_property": ["r²SCAN single point with electric field gradients, 2 runs (10 atoms, spin-polarised): 58 s (1,024 k-points) and 3.0 min (2,352 k-points) on 16 vCPUs.", "r²SCAN single point (10 atoms, 600 k-points, spin-polarised): 45 s on 16 vCPUs (AMD EPYC).", "Together these used 75 vCPU-minutes."]}}